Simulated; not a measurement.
{"formula": "Ca3Au7Sn4", "space_group": "Imm2", "property": "Mössbauer parameters", "of": {"nucleus": "119Sn"}, "method": {"name": "r²SCAN", "program": "dft", "known_error": "In our tests its isomer shifts missed 27 measured ones by 0.12 mm/s on average, and its splittings were typically a quarter off, and too large for tin(II)."}, "notes": ["The parameters are for atoms at rest. Velocities are for the γ ray of 23.87 keV. The splitting has the sign of eQVzz, for the excited level's tabulated quadrupole moment Q of −132 mb (Stone, IAEA, INDC(NDS)-0833, 2021). A site's number counts its element's sites in the structure's order.", "The isomer shift is against CaSnO₃ or SnO₂, from the density at the nucleus by a straight line that is fitted to the measured shifts of 27 sites. How well it ranks similar crystals hasn't been tested.", "Spin–orbit coupling is left out, which can move the gradients at and beside Au and Sn. In our tests it moved some heavy elements' by next to nothing, and Bi's in Bi₂Se₃ by over half.", "Where the asymmetry is near 1, the signs and Vzz's axis say little."], "values": {"sites": {"Sn1": {"isomer_shift_mm_per_s": 1.95, "quadrupole_splitting_mm_per_s": -0.92, "Vzz_1e21_V_per_m2": 10.2, "asymmetry": 0.72, "Vzz_axis": "at 75° to its shortest bond (to Au)"}, "Sn2": {"isomer_shift_mm_per_s": 1.84, "quadrupole_splitting_mm_per_s": 0.43, "Vzz_1e21_V_per_m2": -4.68, "asymmetry": 0.85, "Vzz_axis": "along a"}}, "mean_isomer_shift_mm_per_s": 1.9}, "structure": {"cell": {"a": 4.573, "b": 13.414, "c": 10.255}, "sites": [["Ca", "2a", 0, 0, 0], ["Ca", "4d", 0, 0.3107, 0.0249], ["Au", "2a", 0, 0, 0.5165], ["Au", "2b", 0, 0.5, 0.1956], ["Au", "2b", 0, 0.5, 0.8361], ["Au", "4d", 0, 0.1288, 0.74], ["Au", "4d", 0, 0.3443, 0.6336], ["Sn", "4d", 0, 0.1258, 0.2853], ["Sn", "4d", 0, 0.3312, 0.3731]], "relaxed_in": "r²SCAN", "starting_structure": "a guess, made by putting other elements into another crystal's structure, and relaxing or resizing it with learned potentials"}, "ground_state": {"method": "r²SCAN", "program": "dft", "energy_above_hull_meV_per_atom": 22, "magnetic_order": "none"}, "notes_on_the_results": {"notes": ["By Löwdin's projections, Sn1's valence shell holds 1.52 s and 3.07 p electrons, of which the p orbital along the axis of Vzz holds 0.88 electrons, and the two across it 1.10 each on average; Sn2's valence shell holds 1.48 s and 3.15 p electrons, of which the p orbital along the axis of Vzz holds 1.12 electrons, and the two across it 1.02 each on average. These counts move charge from anions to cations, so they compare only between sites with like neighbours, and to about 0.03 electron. In our tests such counts followed large changes of a gradient, but not always those of about 10%. In a few test crystals an s electron was worth about +3.6 mm/s of shift, and a p electron −0.4."]}, "run_times": {"this_property": ["r²SCAN single point with electric field gradients, 2 runs (14 atoms): 26 s (288 k-points) and 53 s (675 k-points) on 16 vCPUs (Intel Xeon).", "r²SCAN single point (14 atoms, 288 k-points): 48 s on 16 vCPUs (Intel Xeon).", "Together these used 34 vCPU-minutes."]}}